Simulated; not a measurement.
{"formula": "Ba2LuRuO6", "space_group": "Fm-3m", "property": "magnetocrystalline anisotropy and orbital moments", "method": {"name": "r²SCAN with spin–orbit coupling, in the projected form, by second variation", "program": "dft", "known_error": "On insulators with first-row d³ or high-spin d⁵ ions in our tests, it missed the measured anisotropy by up to 0.35 meV per magnetic atom. On eight of those in the DFT code, second variation missed by up to 0.13 meV, which was half of that crystal's measured value, and gave the wrong sign for one with a tiny anisotropy. r²SCAN has no unique form for spins that can tilt. On 60 random magnets with small cells, in the DFT code but with older PAW data and coarser k-meshes, the spin–orbit part in its multicollinear form, which we trust less, differed from the projected form's by a median of 21%, and had the other sign for 6. In the projected form, second variation came within 10% of self-consistent runs for 56 of the 58 of those that had both."}, "notes": ["These values belong to the calculated collinear order, which may well not be the real one, and another order would have others.", "With 4d and 5d ions we have set three insulators against measurements, whose sizes are uncertain by a factor of two or three. For SrRu₂O₆ and NaOsO₃ r²SCAN gave the measured easy axis, but a smaller size, by up to about five times, or fifteen with canting left out. For (NH₄)₂ReF₆, with rubidium standing in for its ammonium, it gave about twice the size that a powder's susceptibility suggests, and the other sign.", "The anisotropy is for 0 K, and includes the dipolar energy. We haven't tested the orbital moments against measurements.", "The remaining notes are on the crystal's structure and ground state.", "r²SCAN can choose the wrong magnetic order, or give one to a crystal that really has none."], "caution": "Some of these results are doubtful; see the notes after them.", "values": {"anisotropy_constant_MJ_per_m3": 0.12, "anisotropy_energy_meV_per_magnetic_atom": 0.11, "easy_axis": "c", "direction_is_clear_of_the_known_error": false, "orbital_moments_μB": {"spins along c": {"Ru": -0.022, "O": 0.004}, "spins along a": {"Ru": -0.02, "O": 0.004}}}, "structure": {"cell": {"a": 8.281}, "sites": [["Ba", "8c", 0.25, 0.25, 0.25], ["Lu", "4a", 0, 0, 0], ["Ru", "4b", 0.5, 0.5, 0.5], ["O", "24e", 0.2633, 0, 0]], "relaxed_in": "r²SCAN", "starting_structure": "a measured one from the Crystallography Open Database"}, "ground_state": {"method": "r²SCAN", "program": "dft", "energy_above_hull_meV_per_atom": 0, "magnetic_order": "antiferromagnetic"}, "notes_on_the_results": {"notes": ["In the calculated order, spins are opposed in 2/3 of the Ru–Ru pairs at 5.86 Å and in none at 8.28 Å. The real crystal's pattern can be another.", "Spin–orbit coupling is added to the collinear state by second variation. In r²SCAN the spin moments within atomic spheres are Ru ±1.56, O ±0.11 μB. Without spin–orbit coupling, and on a rough k-mesh, the gap is about 0.9 eV.", "The easy axis comes out as c. Spins at right angles to it, along a, cost 0.109 meV per magnetic atom more, so K = 0.123 MJ/m³. In our tests on insulators semilocal functionals have missed by as much as this K, so which direction is easiest is in some doubt. The order has less symmetry than the crystal, and this is for the domain whose spins are reversed by the shortest step along [011] and kept by that along [110].", "In meV per magnetic atom, the energy along a less that along c is made of +0.121 from spin–orbit coupling in second variation and −0.011 from the dipolar fields between the atoms (without a sample's shape). Half the change in each element's spin–orbit energy is Ba −0.010, Lu −0.003, Ru +0.127, O +0.004. That splits what two elements cause together equally between them, and would add up to the first part if second order were exact.", "Orbital moments are means over a site's atoms, projected on orthogonalised (Löwdin) atomic orbitals, in second variation, and positive where parallel to the atom's spin.", "The dipolar part is summed over the spin density of the run without spin–orbit coupling. It leaves out each atom's field on itself, taking an atom to be all the points that lie nearest to it.", "In its projected form, r²SCAN sees the spin density only along the direction that is being tested, so a tilt of the spins away from that direction has no exchange field.", "The finest k-mesh has 512 points, with a smearing of 0.05 eV. The directions are compared by their free energies at that smearing. The PAW data and the cutoff, of 594 eV, are the defaults of the DFT code.", "The remaining notes are on the crystal's structure and ground state.", "Without a U, the gap in r²SCAN of a compound with moments on an open d shell can be several times too narrow.", "The ground state leaves out spin–orbit coupling, which is strong on Ru, and can change or remove the moments, and with them the order and any gap."]}, "run_times": {"this_property": ["r²SCAN single point (20 atoms, 64 k-points, spin-polarised): 64 s on 4 vCPUs (Intel Xeon).", "NumPy and SciPy, dipolar sum over the spin density: 24 s on 4 vCPUs (Intel Xeon).", "r²SCAN single point with force-theorem magnetic anisotropy, continued from the converged state, 2 runs (20 atoms, 64 k-points, spin-polarised): 2.0 min and 8.2 min (512-point k-mesh for the non-self-consistent bands) on 4 vCPUs (Intel Xeon).", "Together these used 47 vCPU-minutes."]}}